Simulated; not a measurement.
{"formula": "Tl5Nb2S4Cl9", "space_group": "Immm", "property": "relaxed structure and formation energy", "method": {"name": "r²SCAN+rVV10", "program": "our DFT code", "known_error": "On compounds with a large volume per atom in our tests, it missed measured formation enthalpies by 0.06 eV per atom and volumes by 1.7% on average. Its competing phases and elements may have used any of our builds. Put on one zero, their energies agreed within 0.13 meV per atom in nine of ten, but about one magnetic run in fifty ended in another state."}, "notes": ["A learned potential took the relaxation's first steps, and DFT finished it. No distortion of lower symmetry was looked for, except any that an order of spins or orbitals brings, so the crystal may be unstable against one.", "The values with spin–orbit coupling rest on a further run, with no atom moved. All the others leave it out. In our tests on six compounds, our DFT code and VASP differed by 0.01 eV per atom on average in the coupling's effect on the formation energy.", "The hull is built from a list of measured and predicted phases of these elements, in the same method. Most of those were relaxed by a learned potential and then loosely by DFT, which in a few left the potential's cell as it was.", "In our tests the cohesive energies of 22 transition metals missed by 0.4 eV per atom on average, and a compound carries its elements' errors in proportion.", "Without spin–orbit coupling, which lowers free atoms of Tl, Pb, Bi and Po, the cohesive energy is too high.", "A label such as Tl1 counts that element's sites, in the structure's order.", "Our list of phases has no other structure of this formula, so none was compared.", "The gap in r²SCAN+rVV10 is typically 20 to 30% too narrow, by our tests."], "values": {"formation_energy_eV_per_atom": -1.257, "energy_above_hull_meV_per_atom": 0, "cohesive_energy_eV_per_atom": 3.73, "band_gap_eV": 1.66, "gap_is_direct": true, "least_direct_gap_eV": 1.66, "density_g_per_cm3": 5.37, "volume_Å3_per_atom": 25.61, "magnetic_order": "none", "formation_energy_with_spin_orbit_eV_per_atom": -1.211, "band_gap_with_spin_orbit_eV": 1.65, "least_direct_gap_with_spin_orbit_eV": 1.65, "dimensions_of_bonding": 3, "is_polar": false, "nearest_neighbours_Å": {"S–S": 2.01, "Nb–S": 2.5, "Nb–Cl": 2.53, "Tl–Cl": 3.09}, "neighbours": {"Tl1": "6 Cl (4 at 3.09 and 2 at 3.47 Å)", "Tl2": "8 Cl at 3.11 to 3.50 Å", "Nb": "4 S at 2.50 Å, 4 Cl (2 at 2.53 and 2 at 2.60 Å) and 1 Nb at 2.89 Å", "S": "1 S at 2.01 Å and 2 Nb at 2.50 Å", "Cl1": "6 Tl (4 at 3.30 and 2 at 3.47 Å)", "Cl2": "1 Nb at 2.60 Å and 4 Tl (1 at 3.09, 1 at 3.11 and 2 at 3.50 Å)", "Cl3": "1 Nb at 2.53 Å and 4 Tl (2 at 3.27 and 2 at 3.29 Å)"}, "shortest_distances_of_other_pairs_Å": {"Tl–S": 3.52}, "lowest_mixture_of_other_formulas": [{"formula": "TlCl", "space_group": "Pm-3m", "share_of_atoms": 0.5, "formation_energy_eV_per_atom": -1.214, "structure_is_from": "the Materials Project"}, {"formula": "NbS2Cl2", "space_group": "C2/m", "share_of_atoms": 0.5, "formation_energy_eV_per_atom": -1.283, "structure_is_from": "the Materials Project"}], "energy_above_that_mixture_meV_per_atom": -8}, "structure": {"cell": {"a": 6.939, "b": 9.411, "c": 15.686}, "sites": [["Tl", "2a", 0, 0, 0], ["Tl", "8l", 0, 0.2834, 0.3343], ["Nb", "4j", 0.5, 0, 0.4079], ["S", "8n", 0.2558, 0.3932, 0], ["Cl", "2b", 0, 0.5, 0.5], ["Cl", "8l", 0, 0.2343, 0.1379], ["Cl", "8m", 0.2525, 0, 0.2891]], "relaxed_in": "r²SCAN+rVV10", "before_relaxation": {"source": "a calculated one from the Materials Project", "space_group": "Immm", "cell": {"a": 7.213, "b": 9.797, "c": 15.933}, "sites": [["Tl", "2a", 0, 0, 0], ["Tl", "8l", 0, 0.281, 0.3331], ["Nb", "4j", 0.5, 0, 0.4083], ["S", "8n", 0.2477, 0.3972, 0], ["Cl", "2b", 0, 0.5, 0.5], ["Cl", "8l", 0, 0.2412, 0.1353], ["Cl", "8m", 0.2603, 0, 0.2907]]}}, "notes_on_the_results": {"notes": ["Through its 6 Cl, Tl1 shares edges with 8 Tl, and corners with 6 Tl (Tl–Cl–Tl 143 to 180°) and 4 Nb. Through its 8 Cl, Tl2 shares faces with 3 Tl and 1 Nb, edges with 3 Tl and 2 Nb, and corners with 9 Tl. Through its 4 S and 4 Cl, Nb shares faces with 2 Tl and 1 Nb, edges with 4 Tl, and corners with 2 Tl.", "The formation energy is relative to hcp Tl, bcc Nb, orthorhombic S₈ and Cl₂ molecules.", "The relaxed crystal is itself among the listed phases, one from the Materials Project, and the Materials Project or the COD lists a sample in its space group.", "No moments survive from a start with parallel spins.", "The band gap is direct, at the zone-boundary point k = (0.5, 0.5, 0). The valence bands are as high at a point near k = (0.55, 0, 0), to within 0.01 eV. The conduction bands are as low at the zone-boundary point k = (0.5, 0.5, 0.5), to within 0.01 eV. Here k is in the reciprocal axes of the conventional cell."]}, "run_times": {"relaxation_and_ground_state": ["Our DFT code, r²SCAN+rVV10 single point, 2 runs (20 atoms): 13 s (16 k-points) and 20 s (24 k-points, spin-polarised) on 4 vCPUs (AMD EPYC).", "Our DFT code, r²SCAN+rVV10 relaxation, 2 runs (20 atoms): 11 s (24 k-points, 8 steps) and 16 s (80 k-points, 2 steps) on 16 vCPUs (AMD EPYC).", "Our DFT code, r²SCAN+rVV10 single point with band energies, 3 runs (20 atoms, 24 k-points): from 6 s (bands at 9 k-points) to 12 s (bands at 47 k-points) on 16 vCPUs (AMD EPYC), summing to 27 s.", "Our DFT code, r²SCAN+rVV10+SOC single point with band energies (20 atoms, 16 k-points, bands at 10 k-points): 15 s on 16 vCPUs (AMD EPYC).", "Together these used 21 vCPU-minutes."]}}